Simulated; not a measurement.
{"material": "amorphous Al₅₆Si₄₄ oxide", "family": "silicate glasses and oxynitrides", "design": {"base": "Si", "second": "Al", "second_percent": 56, "third": null, "third_percent": 0, "fourth": null, "fourth_percent": 0, "nitrogen": 0}, "nominal_atomic_percent": {"Al": 20.59, "O": 63.24, "Si": 16.18}, "method": "One cell of this glass, which learned potentials quenched from the melt and DFT then relaxed. One cell's values scatter about the glass's. Springs kept the hot anions from pairing. So fast a quench leaves more disorder than a real glass has, and the composition may really crystallise or unmix. VASP then calculated the cells in r²SCAN+rVV10 at one k-point, without spin. A cell counts as relaxed if no force is over 0.15 eV/Å. A learned potential proposes how the ions follow a strain or a field, and directions in which it slides are pinned. That can leave one cell's modulus a fifth too high. The moduli are Voigt's averages, an upper bound. Neighbours are counted within 1.32 times the cation's usual distance to its three nearest anions, and their means are over the cations. The mean bond length averages each kind of bond's median. The formation energy is from the elements' crystals and molecules, whose runs had their own cutoff and k-meshes, with no correction. The electrons' responses are plain r²SCAN's. The spectrum is of independent electrons on a finer mesh, with the empty bands raised by HSE06's shift. Tauc's line is fitted where α is 30,000 to 200,000 per cm, and no gap is given where it ends well below the cells' lowest transitions. The index is at 633 nm, from ε∞ in a finite field, with that spectrum's dispersion.", "check_against_measurements": {"summary": "Against measurements on dense films and bulk glasses of oxides and oxynitrides, this method's mean error, and its root-mean-square error in a change, were: density 1% low and 5% (45 cases); Young's modulus 18% low and 21% (29 cases); index 1% high and 3% (34 cases); dielectric constant κ 3% low and 37% (76 cases); Tauc gap 13% low and 23% (31 cases, and 1 with no value). Over amorphous materials of all sorts, they were 1% high and 2% for 50 bond lengths, and 1% high and 13% for 53 coordination numbers. No formation energy or thermal conductivity was compared.", "properties": {"density": {"bar": "met", "least_change_taken_as_resolved": "12%"}, "Young's modulus": {"bar": "missed, with an error in a change of 21% (23% among films), against a bar of 11% and 64% for predicting no change", "least_change_taken_as_resolved": "26%"}, "refractive index": {"bar": "missed, with an error in a change of 4.1% among films, against a bar of 3.5% and 19% for predicting no change", "least_change_taken_as_resolved": "7%"}, "dielectric constant κ": {"bar": "missed, with an error in a change of 37% (45% among films), against a bar of 15% and 90% for predicting no change", "least_change_taken_as_resolved": "45%"}, "Tauc gap": {"bar": "missed, with an error in a change of 23%, against a bar of 9% and 39% for predicting no change", "least_change_taken_as_resolved": "26%"}, "mean bond length": {"bar": "missed, with an error in a change of 2.7% among films, against a bar of 2% and 22% for predicting no change", "least_change_taken_as_resolved": "4%"}, "mean coordination number": {"bar": "missed, with an error in a change of 13% (15% among films), against a bar of 10% and 69% for predicting no change", "least_change_taken_as_resolved": "17%"}}}, "atoms_in_the_cell": {"Al": 22, "O": 65, "Si": 16}, "density_g_per_cm3": 2.964, "youngs_modulus_gpa": 137.237, "mean_coordination": 4.474, "mean_bond_length_angstrom": 1.755, "formation_energy_ev_per_atom": -3.068, "static_dielectric_constant": 6.853, "refractive_index": 1.626, "tauc_gap_ev": 5.984, "bulk_modulus_gpa": 93.499, "shear_modulus_gpa": 54.66, "electronic_dielectric_constant": 2.61, "hse06_gap_between_levels_at_gamma_ev": 5.814, "failures": [], "structure_from_the_learned_potential": {"cubic_cell_side_angstrom": 10.536, "positions_angstrom": {"Al": [[4.361, 4.107, 7.54], [5.994, 8.265, 3.974], [10.121, 5.612, 2.547], [3.082, 8.598, 5.13], [5.257, 3.537, 10.184], [1.188, 8.369, 3.084], [1.35, 2.629, 1.894], [3.754, 8.985, 1.883], [7.259, 4.136, 2.113], [9.589, 2.646, 3.581], [5.419, 9.142, 6.844], [1.72, 7.604, 0.662], [7.379, 10.129, 8.476], [7.627, 6.75, 0.59], [4.974, 6.472, 1.522], [3.879, 5.467, 4.82], [3.418, 7.21, 7.423], [9.967, 6.125, 9.869], [0.487, 0.096, 1.706], [5.535, 0.448, 0.85], [0.875, 2.218, 6.389], [1.229, 4.22, 4.473]], "O": [[1.828, 9.252, 1.356], [8.995, 0.033, 5.469], [6.725, 5.757, 1.737], [2.93, 8.996, 6.915], [3.613, 7.829, 9.077], [8.48, 2.486, 4.94], [3.401, 7.285, 1.059], [3.378, 2.813, 2.541], [3.242, 6.896, 5.573], [4.545, 4.582, 0.892], [0.3, 7.737, 9.98], [2.857, 8.909, 3.453], [10.238, 1.747, 2.144], [9.325, 7.808, 5.89], [8.856, 9.292, 8.844], [0.888, 9.624, 8.292], [8.435, 3.778, 8.195], [5.908, 4.506, 8.733], [7.731, 8.946, 3.958], [8.166, 6.112, 9.391], [8.957, 1.924, 9.918], [0.962, 6.885, 2.114], [1.927, 0.849, 6.524], [9.34, 5.829, 0.909], [4.594, 1.853, 0.175], [7.13, 0.971, 1.594], [1.21, 3.907, 6.803], [0.475, 2.634, 4.707], [6.975, 3.255, 0.397], [4.69, 9.498, 0.32], [8.074, 8.334, 1.278], [2.877, 0.618, 8.972], [9.19, 6.978, 3.271], [3.031, 5.457, 7.816], [0.206, 5.651, 4.677], [0.632, 5.121, 9.156], [1.911, 2.323, 0.258], [5.242, 7.326, 7.116], [6.734, 0.709, 9.779], [5.89, 3.394, 2.922], [4.803, 0.214, 7.063], [1.091, 8.164, 4.874], [5.258, 8.05, 2.459], [10.383, 10.339, 0.134], [0.895, 4.18, 2.651], [2.872, 4.133, 4.811], [0.833, 6.573, 7.028], [7.218, 9.229, 6.629], [3.851, 1.203, 4.659], [8.851, 4.091, 2.825], [1.894, 0.974, 2.685], [5.071, 5.048, 6.095], [5.859, 7.139, 10.478], [10.168, 9.372, 2.781], [3.742, 3.272, 9.05], [6.412, 6.772, 4.743], [6.391, 1.056, 5.267], [4.718, 2.7, 6.652], [7.426, 5.79, 6.969], [5.935, 9.087, 8.67], [4.895, 9.011, 5.109], [4.423, 0.238, 2.302], [7.858, 1.276, 7.469], [10.314, 1.901, 7.67], [4.288, 5.504, 3.093]], "Si": [[7.612, 1.695, 0.242], [3.144, 1.947, 9.847], [10.34, 9.333, 9.454], [4.498, 4.003, 2.446], [7.91, 1.259, 5.734], [6.114, 6.281, 6.206], [3.444, 1.231, 3.127], [4.9, 1.327, 5.916], [2.212, 10.342, 7.696], [8.407, 9.068, 5.541], [0.191, 7.01, 5.578], [7.451, 5.027, 8.378], [1.381, 5.175, 7.735], [4.987, 8.321, 9.756], [8.809, 8.394, 2.692], [8.959, 2.262, 8.335]]}}, "structure_relaxed_by_dft": {"cubic_cell_side_angstrom": 10.529, "positions_angstrom": {"Al": [[4.361, 4.101, 7.53], [5.996, 8.273, 3.967], [10.11, 5.614, 2.553], [3.08, 8.593, 5.126], [5.245, 3.536, 10.173], [1.191, 8.374, 3.082], [1.348, 2.632, 1.898], [3.754, 8.973, 1.88], [7.251, 4.133, 2.117], [9.576, 2.647, 3.583], [5.418, 9.129, 6.838], [1.72, 7.595, 0.667], [7.364, 10.12, 8.461], [7.621, 6.744, 0.597], [4.974, 6.466, 1.525], [3.874, 5.464, 4.816], [3.419, 7.198, 7.413], [9.958, 6.121, 9.868], [0.485, 0.103, 1.706], [5.523, 0.444, 0.836], [0.879, 2.213, 6.38], [1.227, 4.223, 4.466]], "O": [[1.828, 9.245, 1.356], [9.0, 0.042, 5.469], [6.719, 5.754, 1.744], [2.934, 8.987, 6.911], [3.601, 7.816, 9.065], [8.479, 2.501, 4.953], [3.401, 7.274, 1.062], [3.361, 2.808, 2.538], [3.242, 6.892, 5.569], [4.537, 4.582, 0.891], [0.294, 7.734, 9.985], [2.862, 8.908, 3.451], [10.228, 1.75, 2.15], [9.324, 7.813, 5.894], [8.844, 9.289, 8.836], [0.887, 9.604, 8.287], [8.443, 3.776, 8.188], [5.906, 4.496, 8.726], [7.73, 8.951, 3.956], [8.158, 6.107, 9.39], [8.95, 1.919, 9.913], [0.961, 6.883, 2.122], [1.924, 0.841, 6.511], [9.328, 5.832, 0.917], [4.584, 1.853, 0.17], [7.121, 0.96, 1.592], [1.213, 3.896, 6.806], [0.475, 2.636, 4.7], [6.964, 3.255, 0.402], [4.685, 9.484, 0.317], [8.067, 8.334, 1.275], [2.875, 0.609, 8.962], [9.18, 6.978, 3.278], [3.039, 5.447, 7.802], [0.203, 5.646, 4.678], [0.639, 5.122, 9.16], [1.903, 2.32, 0.26], [5.244, 7.316, 7.107], [6.715, 0.709, 9.765], [5.88, 3.394, 2.926], [4.813, 0.211, 7.062], [1.096, 8.163, 4.873], [5.26, 8.049, 2.455], [10.38, 10.336, 0.134], [0.892, 4.189, 2.646], [2.871, 4.129, 4.806], [0.839, 6.566, 7.027], [7.214, 9.236, 6.627], [3.847, 1.186, 4.655], [8.841, 4.092, 2.828], [1.883, 0.966, 2.684], [5.073, 5.043, 6.083], [5.856, 7.124, 10.471], [10.164, 9.37, 2.784], [3.732, 3.271, 9.036], [6.425, 6.784, 4.734], [6.392, 1.053, 5.251], [4.714, 2.699, 6.634], [7.433, 5.784, 6.961], [5.929, 9.071, 8.661], [4.894, 9.003, 5.105], [4.412, 0.238, 2.286], [7.844, 1.274, 7.467], [10.306, 1.888, 7.654], [4.285, 5.506, 3.093]], "Si": [[7.601, 1.692, 0.238], [3.134, 1.944, 9.833], [10.326, 9.324, 9.45], [4.485, 3.999, 2.447], [7.906, 1.265, 5.734], [6.124, 6.274, 6.192], [3.434, 1.224, 3.125], [4.901, 1.32, 5.909], [2.206, 10.326, 7.688], [8.404, 9.072, 5.541], [0.191, 7.009, 5.579], [7.451, 5.021, 8.372], [1.387, 5.168, 7.736], [4.981, 8.305, 9.744], [8.803, 8.394, 2.692], [8.955, 2.253, 8.328]]}}, "run_times": ["melt and quench on the learned potential PET-MAD-S 1.6 (with VASP's single points, to correct its pressure), 5 runs (98 atoms): 3,526 to 5,509 s each on 4 vCPUs (AMD EPYC, Intel Xeon).", "r²SCAN+rVV10 relaxation in VASP, 6 runs (98 to 103 atoms): 179 to 412 s each on 16 vCPUs (AMD EPYC, Intel Xeon).", "r²SCAN response to a field in VASP, 4 runs (98 to 103 atoms): 482 to 956 s each on 16 vCPUs (AMD EPYC, Intel Xeon).", "r²SCAN+rVV10 force constants in VASP, 4 runs (98 to 103 atoms): 470 to 578 s each on 16 vCPUs (AMD EPYC).", "r²SCAN+rVV10 elastic constants in VASP, 6 runs (98 to 103 atoms): 525 to 834 s each on 16 vCPUs (AMD EPYC).", "HSE06 levels in VASP, 4 runs (98 to 103 atoms): 80 to 139 s each on 16 vCPUs (AMD EPYC, Intel Xeon).", "r²SCAN optical spectrum in VASP, 4 runs (98 to 103 atoms): 331 to 676 s each on 16 vCPUs (AMD EPYC, Intel Xeon).", "melt and quench on the learned potential PET-MAD-S 1.6 (103 atoms): 5,330 s on 4 vCPUs (AMD EPYC)."]}